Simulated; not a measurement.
{"formula": "MnFeSn4", "space_group": "I422", "property": "plasma frequency and Fermi velocity", "method": {"name": "r²SCAN", "program": "The DFT code and BoltzTraP2 26.3.1", "known_error": "In our tests on 28 metals, its plasma frequencies missed the measured ones by 13% in the median and were mostly too high, most of all in the magnets Fe and FeSn, at 1.7 and 2.6 times the measured."}, "notes": ["BoltzTraP2 interpolated the bands from 1027 irreducible k-points. The sums over the Fermi surface are at 300 K, without spin–orbit coupling, averaged over magnetic domains. The plasma frequency is Drude's, unscreened. All electrons are taken to have one mean free path λ, which isn't calculated. Correlations that make electrons heavier are left out.", "These are the figures of the magnetic order that is given, and can change much with that order.", "The remaining notes are on the crystal's structure and ground state.", "r²SCAN puts the magnetic metals Cr, Fe and Co too low in energy beside many of their compounds, so one that has been made can seem unstable, most of all where that element is among its competing phases. r²SCAN puts grey tin, the reference for Sn, about 0.1 eV per atom too far below white tin, the metal (against the real difference in Mehl et al., arXiv:2010.07168). So a metal's formation energy can be about 0.1 eV too high for each Sn atom, as our fit to measured intermetallics also finds, with a wide scatter. That changes its energy above the hull only where elemental Sn is a competing phase.", "r²SCAN can give a metal moments that are too large, or that the real one lacks, and can choose the wrong order."], "caution": "The crystal's structure or ground state is in some doubt; see the notes after the results.", "structure": {"cell": {"a": 6.663, "c": 5.406}, "sites": [["Mn", "2a", 0, 0, 0], ["Fe", "2b", 0, 0, 0.5], ["Sn", "8j", 0.3385, 0.8385, 0.25]], "relaxed_in": "r²SCAN", "starting_structure": "a calculated one from the Materials Project"}, "values": {"plasma_frequency_eV": 3.02, "rms_fermi_velocity_1e5_m_per_s": 3.87, "resistivity_times_mean_free_path_1e-16_ohm_m2": 23.3, "lowest_plasma_frequency_eV": 2.81, "highest_plasma_frequency_eV": 3.41, "resistivity_times_mean_free_path_along_best_axis_1e-16_ohm_m2": 19.2, "resistivity_times_mean_free_path_along_worst_axis_1e-16_ohm_m2": 26.1}, "ground_state": {"method": "r²SCAN", "program": "dft", "energy_above_hull_meV_per_atom": 88, "magnetic_order": "antiferromagnetic"}, "notes_on_the_results": {"notes": ["The plasma frequency is 2.81 eV in the ab plane and 3.41 along c, with a root mean square of 3.02. On their own k-mesh, these sums have 0.47 states per eV and atom at the Fermi level.", "The resistivity times λ is 26.1 × 10⁻¹⁶ Ω m² in the ab plane and 19.2 along c, with a harmonic mean of 23.3.", "The remaining notes are on the crystal's structure and ground state.", "In its magnetic order, a distortion strains the crystal by up to 0.2% and shifts atoms by up to 0.01 Å, which is averaged out in the structure that is given."]}, "run_times": {"this_property": ["r²SCAN single point with band energies, 8 runs (12 atoms, 384 k-points, spin-polarised): from 26 s (bands at 65 k-points) to 1.7 min (bands at 410 k-points) on 16 vCPUs (AMD EPYC), summing to 10 min.", "BoltzTraP2, band interpolation and Boltzmann transport, 4 runs (12 atoms, 14 bands): from 6 s (65 irreducible k-points) to 11 s (1,027 irreducible k-points) on 4 vCPUs (AMD EPYC), summing to 33 s.", "Together these used 2.7 vCPU-hours."]}}